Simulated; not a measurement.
{"formula": "ZrSnTe4", "space_group": "Cmc2_1", "property": "dielectric response", "method": {"name": "r²SCAN perturbation theory for the field, and r²SCAN+rVV10 finite displacements for the vibrations, at 0 K", "program": "dft", "known_error": "In our tests against measurements, in r²SCAN, electronic permittivities over 5, in transition metals' compounds, were typically 16% too high (12 crystals), and static ones under 20 in those compounds were 13% off (10, mostly measured at room temperature)."}, "notes": ["In our tests on crystals that have gaps under 1.5 eV and no Pb or Bi, the electronic permittivity was up to 40% off.", "The indices and the reflectance, at normal incidence, hold well below the gap and above the vibrations, and the polarisability is by Clausius and Mossotti's relation. A single permittivity is a mean over directions, and the single index and the reflectance follow from the mean electronic permittivity. The principal indices are listed lowest first, and the birefringence is their spread.", "Tensors have x along a and y in the plane of a and b, and a Born tensor is that of the atom at its site's listed position, with a row for each direction of the field. An element's sites are numbered in the structure's order.", "The listed frequencies are harmonic, at Γ and transverse, with each degenerate set given once. Stability away from Γ wasn't calculated.", "The static permittivity is for a cell that keeps its shape, so it leaves out any part from a piezoelectric strain.", "The values leave out spin–orbit coupling."], "caution": "Some of these results are doubtful; see the notes after them.", "structure": {"cell": {"a": 4.075, "b": 16.439, "c": 11.46}, "sites": [["Zr", "4a", 0, 0.1497, 0], ["Sn", "4a", 0, 0.2754, 0.1899], ["Te", "4a", 0, 0.1099, 0.7364], ["Te", "4a", 0, 0.2256, 0.4306], ["Te", "4a", 0, 0.4, 0.6811], ["Te", "4a", 0, 0.4821, 0.4737]], "relaxed_in": "r²SCAN+rVV10", "starting_structure": "a calculated one, made by putting other elements into a structure from the Materials Project or the Crystallography Open Database and relaxing it with the learned potential PET-OMat"}, "values": {"static_permittivity": 16.3, "electronic_permittivity": 12.7, "ionic_permittivity": 3.59, "refractive_index": 3.56, "principal_refractive_indices": [3.045, 3.743, 3.847], "birefringence": 0.802, "reflectance_below_the_gap": 0.315, "electronic_polarisability_Å3_per_formula_unit": 36.5, "static_permittivity_tensor": [[20.1, 0, 0], [0, 10.1, 0], [0, 0, 18.7]], "electronic_permittivity_tensor": [[14.0, 0, 0], [0, 9.27, 0], [0, 0, 14.8]], "born_charges_e": [{"site": "Zr", "mean": 2.29, "tensor": [[4.09, 0, 0], [0, 0.74, -0.12], [0, -0.36, 2.05]]}, {"site": "Sn", "mean": 2.75, "tensor": [[3.31, 0, 0], [0, 1.64, 0.57], [0, 0.35, 3.3]]}, {"site": "Te1", "mean": -1.46, "tensor": [[-2.14, 0, 0], [0, -0.92, 0.29], [0, 0.59, -1.33]]}, {"site": "Te2", "mean": -2.34, "tensor": [[-2.74, 0, 0], [0, -1.08, -0.49], [0, -0.66, -3.21]]}, {"site": "Te3", "mean": -0.95, "tensor": [[-0.95, 0, 0], [0, -0.24, -0.71], [0, -0.23, -1.65]]}, {"site": "Te4", "mean": -0.29, "tensor": [[-1.57, 0, 0], [0, -0.14, -0.12], [0, -0.41, 0.84]]}], "infrared_active_frequencies_cm-1": [31, 52, 52, 59, 70, 72, 77, 81, 85, 87, 92, 92, 98, 112, 114, 148, 151, 151, 162, 166, 176, 177, 182, 206, 209, 221, 224], "permittivity_that_each_adds": [0.11, 0.22, 0.07, 0.55, 0.08, 0.04, 0.0, 0.0, 0.26, 0.01, 0.06, 0.06, 0.0, 0.01, 0.07, 0.54, 0.0, 0.02, 1.11, 0.21, 0.01, 0.0, 0.07, 0.03, 0.02, 0.0, 0.03], "other_optical_frequencies_cm-1": [39, 48, 67, 84, 154, 161], "highest_polar_longitudinal_frequency_cm-1": 225}, "ground_state": {"method": "r²SCAN+rVV10", "program": "dft", "energy_above_hull_meV_per_atom": 5, "magnetic_order": "none"}, "notes_on_the_results": {"notes": ["Light that passes straight through the layers has indices of 3.743 and 3.847, which differ by 0.104. The least direct gap is only 0.41 eV in r²SCAN+rVV10, whose gaps are usually too narrow, so the electronic permittivity and the figures that grow with it may be too large. In our tests r²SCAN's ε∞ was 7% above measurement in GaAs, but 29% in Cu₂O, whose band edge has d states.", "For a field straight across the layers the static permittivity is 10.1. Of the 3.59 that the ions add to the mean permittivity, 1.11 comes from the vibration at 162 cm⁻¹ (kinetic energy 65% Zr and 27% Te), 0.55 from that at 59 cm⁻¹ (91% Te) and 0.54 from that at 148 cm⁻¹ (56% Te and 44% Sn). The lowest vibration that adds 0.1 or more is at 31 cm⁻¹ (72% Te and 24% Sn), and adds 0.11. The polar vibrations' mean frequency, weighted by what each adds and taken over inverse squares, is 81 cm⁻¹.", "The lowest optical vibration's kinetic energy is 72% Te and 24% Sn, and the highest one's 52% Zr, 37% Te and 12% Sn.", "The remaining notes are on the crystal's structure and ground state.", "In r²SCAN+rVV10, a gap as narrow as this crystal's is often half the real one, or less."]}, "run_times": {"this_property": ["r²SCAN+rVV10 finite-difference Γ-point phonons with their ground state (12 atoms, 120 k-points): 4.0 min on 16 vCPUs (Intel Xeon 6975P-C).", "r²SCAN DFPT permittivity and Born charges with their ground state (12 atoms, 120 k-points, further k-points of its own for the field's response): 8 s on one H100 GPU.", "Together these used 64 vCPU-minutes and 8 s of an H100."]}}